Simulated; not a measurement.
{"material": "Sr(001) on Nb-ended Nb₂AlC(0001) (211 MAX structure)", "family": "metal films on conducting carbides and nitrides", "design": {"metal": "Sr(001)", "substrate": "Nb2AlC(0001):Nb"}, "interface": "Sr(001) on Nb-ended Nb₂AlC(0001) (211 MAX structure)", "metal_structure": "fcc", "model": "A clean film on a clean face, at 0 K. It is strained to a common cell with at least six of its atoms to a layer, and never to a smaller one or a multiple of that, even where the two lattices match, so it usually meets the face at many different sites. The work of adhesion is the work to part them, or twice the metal's surface energy if that is less. The contact angle follows from it by the Young–Dupré equation.", "method": "r²SCAN+rVV10 with PAW at 450 eV, in the DFT code. The learned potential PET-MAD searched for the face's reconstruction and the film's placing, and DFT relaxed the lowest that it found, with the ceramic's lower half held and the film's outer layers rigid. There is no dipole correction. Each material's crystal and surface energy, and an insulator's band edges, were calculated once beforehand, and aren't among this design's timed runs.", "check_against_measurements": {"summary": "The work of adhesion was compared with published wetting, mostly read at second hand (Samsonov 1980, Xiao 1996, Nicholas 1998, Frage 2002, and others). Nearly all is of liquid drops, whose works were divided by 0.78, the median ratio of the liquids' measured tensions to the calculated surface energies. Only six pairs on these crystals were scored, too few for a verdict. Changes between Ag, Cu, Co and Ni on TiN were 0.89 J/m² off, against 1.68 for predicting none. The one change of substrate was 2.7 J/m² off, against a single doubtful angle for Co on ZrN, so the least change is supported only for a change of metal. On TiN and TiC, Ag, Cu, Co and Sn came out 0.5 to 1.2 J/m² too high. Pairs that reacted in the laboratory or were disputed were left out, though some are allowed here, such as Co on TiC. The angle was not scored, and the height is unchecked. Those six are all on the rock salt structure. Two that were found later, Cu on Mo₂C and Ag on Ti₂SnC, were missed by 0.1 and 0.2 J/m². The second was calculated to wet fully, so its value is just twice silver's surface energy. The other structures are unchecked, as are films of Sb, Bi and compounds.", "properties": {"work of adhesion": {"bar": "missed, with an error in a change of 1.30 J/m² where at most 0.45 was allowed, on 4 independent changes where 8 were needed", "least_change_taken_as_resolved": "1.5 J/m²"}}}, "warnings": ["This face's ending names its highest atoms, or an ionic crystal's highest cation, which needn't make up its whole outer plane."], "work_of_adhesion_J_per_m2": 0.84, "work_to_part_J_per_m2": 1.85, "work_to_part_before_sides_relax_J_per_m2": 1.89, "work_to_part_by_PET_MAD_J_per_m2": 1.68, "given_back_as_sides_relax_J_per_m2": {"film": 0.02, "ceramic": 0.02}, "contact_angle_degrees": 0, "metal_surface_energy_J_per_m2": 0.42, "ceramic_surface_energy_mean_of_both_faces_J_per_m2": 2.66, "first_layer_above_highest_ceramic_atom_angstrom": 2.96, "first_layer_to_nearest_ceramic_atom": {"Sr–Nb": {"least_angstrom": 3.1, "mean_angstrom": 3.25, "film_atoms": 6, "film_atoms_near_the_least": 6, "near_means_within_angstrom": 0.35}, "Sr–C": {"least_angstrom": 4.25, "mean_angstrom": 4.36, "film_atoms": 6, "film_atoms_near_the_least": 6, "near_means_within_angstrom": 0.35}, "Sr–Al": {"least_angstrom": 7.72, "mean_angstrom": 7.8, "film_atoms": 6, "film_atoms_near_the_least": 6, "near_means_within_angstrom": 0.35}}, "in_the_top_angstrom_of_a_cell_of_the_bare_face": "1 Nb", "area_angstrom2": 108.1, "film_principal_strains": [0.0485, -0.0658], "angle_as_laid_between_film_shortest_in_plane_bond_and_face_shortest_repeat_degrees": 5.8, "k_mesh": [3, 2, 1], "crystals": ["Nb₂AlC is indexed in P63/mmc, with a = 3.099 Å, c = 13.924 Å, as DFT relaxed it. It started from the Materials Project's entry mp-996162, which PET-MAD relaxed first."], "structure_relaxed_by_PET_MAD": {"cell_angstrom": [[6.198, 5.368, 0.0], [-10.846, 8.051, 0.0], [0.0, 0.0, 35.037]], "elements": ["Nb", "Nb", "Nb", "Nb", "Nb", "Nb", "Nb", "Nb", "Nb", "Nb", "Nb", "Nb", "Nb", "C", "C", "C", "C", "C", "C", "C", "C", "C", "C", "C", "C", "C", "Nb", "Nb", "Nb", "Nb", "Nb", "Nb", "Nb", "Nb", "Nb", "Nb", "Nb", "Nb", "Nb", "Al", "Al", "Al", "Al", "Al", "Al", "Al", "Al", "Al", "Al", "Al", "Al", "Al", "Nb", "Nb", "Nb", "Nb", "Nb", "Nb", "Nb", "Nb", "Nb", "Nb", "Nb", "Nb", "Nb", "C", "C", "C", "C", "C", "C", "C", "C", "C", "C", "C", "C", "C", "Nb", "Nb", "Nb", "Nb", "Nb", "Nb", "Nb", "Nb", "Nb", "Nb", "Nb", "Nb", "Nb", "Al", "Al", "Al", "Al", "Al", "Al", "Al", "Al", "Al", "Al", "Al", "Al", "Al", "Sr", "Sr", "Sr", "Sr", "Sr", "Sr", "Sr", "Sr", "Sr", "Sr", "Sr", "Sr", "Sr", "Sr", "Sr", "Sr", "Sr", "Sr", "Sr", "Sr", "Sr", "Sr", "Sr", "Sr"], "positions_angstrom": [[-7.762, 6.236, 17.186], [-6.201, 8.954, 17.214], [-0.008, 8.935, 17.251], [-4.628, 6.246, 17.198], [-3.108, 8.915, 17.135], [-3.069, 3.589, 17.153], [-1.565, 6.26, 17.147], [4.652, 6.288, 17.184], [-0.003, 3.582, 17.198], [1.562, 6.254, 17.211], [-4.637, 11.611, 17.186], [-9.303, 8.913, 17.19], [3.102, 3.574, 17.2], [-7.735, 8.05, 15.999], [-6.196, 10.723, 15.992], [-6.183, 5.356, 16.007], [-4.678, 8.031, 15.989], [-3.102, 10.725, 15.96], [-3.112, 5.37, 15.957], [-1.524, 8.056, 15.977], [-1.529, 2.679, 15.965], [0.022, 5.362, 15.982], [1.536, 8.036, 15.998], [-4.653, 13.413, 15.983], [1.545, 2.67, 15.989], [3.105, 5.369, 15.996], [-6.203, 7.148, 14.717], [-4.653, 9.831, 14.702], [-4.656, 4.459, 14.712], [-3.101, 7.161, 14.694], [-1.539, 9.839, 14.705], [-1.54, 4.472, 14.696], [0.009, 7.15, 14.708], [0.01, 1.784, 14.703], [1.559, 4.466, 14.713], [3.099, 7.153, 14.709], [-9.293, 7.157, 14.705], [-7.747, 9.836, 14.716], [4.649, 4.469, 14.717], [-7.745, 6.262, 12.452], [-6.205, 8.941, 12.455], [0.003, 8.943, 12.453], [-4.659, 6.258, 12.455], [-3.099, 8.951, 12.448], [-3.105, 3.575, 12.452], [-1.545, 6.265, 12.449], [4.646, 6.258, 12.455], [0.007, 3.577, 12.454], [1.551, 6.259, 12.455], [-4.654, 11.631, 12.456], [-9.292, 8.948, 12.453], [3.1, 3.574, 12.455], [-6.198, 7.157, 10.206], [-4.648, 9.84, 10.206], [-4.648, 4.473, 10.206], [-3.099, 7.157, 10.206], [-1.55, 9.84, 10.206], [-1.55, 4.473, 10.206], [0.0, 7.157, 10.206], [0.0, 1.789, 10.206], [1.55, 4.473, 10.206], [3.099, 7.157, 10.206], [-9.297, 7.157, 10.206], [-7.747, 9.84, 10.206], [4.648, 4.473, 10.206], [-7.746, 8.052, 8.96], [-6.197, 10.736, 8.96], [-6.197, 5.368, 8.96], [-4.647, 8.052, 8.96], [-3.098, 10.736, 8.96], [-3.098, 5.368, 8.96], [-1.548, 8.052, 8.96], [-1.548, 2.684, 8.96], [0.001, 5.368, 8.96], [1.551, 8.052, 8.96], [-10.845, 8.052, 8.96], [1.551, 2.684, 8.96], [3.1, 5.368, 8.96], [-7.745, 6.263, 7.708], [-6.195, 8.947, 7.708], [0.003, 8.947, 7.708], [-4.646, 6.263, 7.708], [-3.096, 8.947, 7.708], [-3.096, 3.58, 7.708], [-1.547, 6.263, 7.708], [4.651, 6.263, 7.708], [0.003, 3.58, 7.708], [1.552, 6.263, 7.708], [-4.646, 11.631, 7.708], [-9.294, 8.947, 7.708], [3.102, 3.58, 7.708], [-6.198, 7.157, 5.5], [-4.648, 9.841, 5.5], [-4.648, 4.473, 5.5], [-3.099, 7.157, 5.5], [-1.549, 9.841, 5.5], [-1.549, 4.473, 5.5], [0.0, 7.157, 5.5], [0.0, 1.789, 5.5], [1.55, 4.473, 5.5], [3.099, 7.157, 5.5], [-9.297, 7.157, 5.5], [-7.747, 9.841, 5.5], [4.649, 4.473, 5.5], [-0.164, 12.329, 20.091], [-2.99, 15.762, 20.157], [-5.468, 19.305, 20.095], [3.058, 14.87, 20.067], [-5.953, 12.809, 20.1], [-8.461, 16.527, 20.087], [-0.487, 9.024, 23.404], [-3.096, 12.571, 23.376], [-5.7, 16.147, 23.443], [2.612, 11.696, 23.413], [0.006, 15.266, 23.4], [-2.615, 18.855, 23.377], [-0.251, 12.132, 26.504], [-2.834, 15.711, 26.504], [-5.416, 19.289, 26.504], [2.848, 14.816, 26.504], [-5.932, 13.027, 26.504], [-8.515, 16.605, 26.504], [-0.509, 9.001, 29.537], [-3.092, 12.58, 29.537], [-5.674, 16.158, 29.537], [2.59, 11.685, 29.537], [0.007, 15.263, 29.537], [-2.575, 18.842, 29.537]]}, "structure_relaxed_by_DFT": {"cell_angstrom": [[6.198, 5.368, 0.0], [-10.846, 8.051, 0.0], [0.0, 0.0, 35.037]], "elements": ["Nb", "Nb", "Nb", "Nb", "Nb", "Nb", "Nb", "Nb", "Nb", "Nb", "Nb", "Nb", "Nb", "C", "C", "C", "C", "C", "C", "C", "C", "C", "C", "C", "C", "C", "Nb", "Nb", "Nb", "Nb", "Nb", "Nb", "Nb", "Nb", "Nb", "Nb", "Nb", "Nb", "Nb", "Al", "Al", "Al", "Al", "Al", "Al", "Al", "Al", "Al", "Al", "Al", "Al", "Al", "Nb", "Nb", "Nb", "Nb", "Nb", "Nb", "Nb", "Nb", "Nb", "Nb", "Nb", "Nb", "Nb", "C", "C", "C", "C", "C", "C", "C", "C", "C", "C", "C", "C", "C", "Nb", "Nb", "Nb", "Nb", "Nb", "Nb", "Nb", "Nb", "Nb", "Nb", "Nb", "Nb", "Nb", "Al", "Al", "Al", "Al", "Al", "Al", "Al", "Al", "Al", "Al", "Al", "Al", "Al", "Sr", "Sr", "Sr", "Sr", "Sr", "Sr", "Sr", "Sr", "Sr", "Sr", "Sr", "Sr", "Sr", "Sr", "Sr", "Sr", "Sr", "Sr", "Sr", "Sr", "Sr", "Sr", "Sr", "Sr"], "positions_angstrom": [[-7.771, 6.25, 17.148], [-6.204, 8.948, 17.182], [-0.016, 8.938, 17.194], [-4.645, 6.257, 17.159], [-3.114, 8.932, 17.09], [-3.093, 3.596, 17.101], [-1.564, 6.271, 17.098], [4.65, 6.288, 17.136], [-0.0, 3.582, 17.159], [1.549, 6.26, 17.179], [-4.642, 11.626, 17.158], [-9.305, 8.926, 17.137], [3.09, 3.587, 17.166], [-7.744, 8.046, 15.947], [-6.202, 10.737, 15.963], [-6.202, 5.364, 15.961], [-4.672, 8.042, 15.934], [-3.11, 10.732, 15.918], [-3.112, 5.373, 15.913], [-1.542, 8.056, 15.921], [-1.543, 2.69, 15.926], [0.006, 5.368, 15.936], [1.538, 8.047, 15.951], [-4.656, 13.413, 15.935], [1.546, 2.676, 15.942], [3.097, 5.37, 15.953], [-6.207, 7.146, 14.692], [-4.666, 9.838, 14.68], [-4.663, 4.466, 14.681], [-3.108, 7.157, 14.661], [-1.544, 9.84, 14.676], [-1.543, 4.471, 14.669], [0.007, 7.154, 14.68], [0.003, 1.788, 14.678], [1.553, 4.47, 14.686], [3.089, 7.151, 14.683], [-9.299, 7.157, 14.673], [-7.749, 9.837, 14.692], [4.642, 4.466, 14.697], [-7.747, 6.263, 12.436], [-6.204, 8.94, 12.44], [-0.003, 8.942, 12.436], [-4.658, 6.258, 12.437], [-3.103, 8.955, 12.435], [-3.105, 3.576, 12.438], [-1.546, 6.264, 12.434], [4.646, 6.257, 12.44], [0.004, 3.578, 12.436], [1.551, 6.257, 12.438], [-4.656, 11.63, 12.439], [-9.292, 8.95, 12.437], [3.1, 3.574, 12.441], [-6.198, 7.157, 10.206], [-4.648, 9.84, 10.206], [-4.648, 4.473, 10.206], [-3.099, 7.157, 10.206], [-1.55, 9.84, 10.206], [-1.55, 4.473, 10.206], [0.0, 7.157, 10.206], [0.0, 1.789, 10.206], [1.55, 4.473, 10.206], [3.099, 7.157, 10.206], [-9.297, 7.157, 10.206], [-7.747, 9.84, 10.206], [4.648, 4.473, 10.206], [-7.746, 8.052, 8.96], [-6.197, 10.736, 8.96], [-6.197, 5.368, 8.96], [-4.647, 8.052, 8.96], [-3.098, 10.736, 8.96], [-3.098, 5.368, 8.96], [-1.548, 8.052, 8.96], [-1.548, 2.684, 8.96], [0.001, 5.368, 8.96], [1.551, 8.052, 8.96], [-10.845, 8.052, 8.96], [1.551, 2.684, 8.96], [3.1, 5.368, 8.96], [-7.745, 6.263, 7.708], [-6.195, 8.947, 7.708], [0.003, 8.947, 7.708], [-4.646, 6.263, 7.708], [-3.096, 8.947, 7.708], [-3.096, 3.58, 7.708], [-1.547, 6.263, 7.708], [4.651, 6.263, 7.708], [0.003, 3.58, 7.708], [1.552, 6.263, 7.708], [-4.646, 11.631, 7.708], [-9.294, 8.947, 7.708], [3.102, 3.58, 7.708], [-6.198, 7.157, 5.5], [-4.648, 9.841, 5.5], [-4.648, 4.473, 5.5], [-3.099, 7.157, 5.5], [-1.549, 9.841, 5.5], [-1.549, 4.473, 5.5], [0.0, 7.157, 5.5], [0.0, 1.789, 5.5], [1.55, 4.473, 5.5], [3.099, 7.157, 5.5], [-9.297, 7.157, 5.5], [-7.747, 9.841, 5.5], [4.649, 4.473, 5.5], [-0.115, 12.283, 20.146], [-2.891, 15.672, 20.166], [-5.418, 19.283, 20.142], [3.02, 14.874, 20.133], [-5.956, 12.97, 20.168], [-8.501, 16.594, 20.143], [-0.454, 9.024, 23.404], [-3.044, 12.587, 23.392], [-5.69, 16.145, 23.402], [2.636, 11.71, 23.412], [0.054, 15.286, 23.385], [-2.594, 18.83, 23.39], [-0.234, 12.136, 26.523], [-2.816, 15.714, 26.523], [-5.398, 19.293, 26.523], [2.865, 14.82, 26.523], [-5.915, 13.03, 26.523], [-8.498, 16.609, 26.523], [-0.492, 9.005, 29.556], [-3.074, 12.583, 29.556], [-5.657, 16.162, 29.556], [2.607, 11.689, 29.556], [0.025, 15.267, 29.556], [-2.558, 18.845, 29.556]]}, "work_of_adhesion_is_capped": "The calculated work to part is larger than the metal's own work of cohesion, so the work of adhesion is the latter. The work to part is the interface's, and a margin of under about 0.1 J/m² doesn't settle which would break first.", "run_times": ["search of a film's placings with PET-MAD (128 atoms): 90 s on 16 vCPUs (AMD EPYC).", "r²SCAN+rVV10 relaxation of a slab, 5 runs (24 to 128 atoms): 29 to 431 s each on 16 vCPUs (AMD EPYC, Intel Xeon)."]}